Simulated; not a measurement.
{"formula": "Sr(NO2)2·H2O", "space_group": "P2_1", "property": "spin–orbit splittings at the band edges", "method": {"name": "r²SCAN with spin–orbit coupling", "program": "dft", "known_error": "In our tests on 11 semiconductors with no atom heavier than tellurium, r²SCAN's split-off energies were typically 5% under the measured ones (in Carrier and Wei, arXiv:cond-mat/0403409), while its gaps are usually too narrow, and its spin splittings have had only one test against measurement (Sakano et al., arXiv:1205.3005)."}, "notes": ["The bands, and so the gap, were made self-consistent with spin–orbit coupling, with no atom moved.", "Coordinates of k are in the reciprocal axes of the conventional cell.", "The remaining notes are on the crystal's structure and ground state.", "The gap in r²SCAN is typically 20 to 30% too narrow, by our tests."], "values": {"r²SCAN_gap_without_the_coupling_eV": 2.73, "r²SCAN_gap_with_the_coupling_eV": 2.73, "valence_top_at": "zone-boundary point k = (0.5, 0, 0)", "conduction_bottom_at": "zone-boundary point k = (0.5, 0, −0.5)", "valence_spin_splitting_meV": 0, "valence_spin_splitting_coefficient_α_eV_Å": "under 0.05", "conduction_spin_splitting_meV": 0, "conduction_spin_splitting_coefficient_α_eV_Å": "under 0.05"}, "structure": {"cell": {"a": 4.488, "b": 8.905, "c": 12.54, "beta": 99.05}, "sites": [["Sr", "2a", 0.0706, 0, 0.4301], ["Sr", "2a", 0.1216, 0.7769, 0.0786], ["N", "2a", -0.0054, 0.6831, 0.8099], ["N", "2a", 0.422, 0.3786, 0.7653], ["N", "2a", 0.4719, 0.0145, 0.0027], ["N", "2a", 0.4735, 0.7614, 0.4828], ["H", "2a", 0.0896, 0.5695, 0.2823], ["H", "2a", 0.151, 0.8845, 0.672], ["H", "2a", 0.1525, 0.4698, 0.1905], ["H", "2a", 0.3999, 0.0093, 0.6843], ["O", "2a", 0.0017, 0.7113, 0.7122], ["O", "2a", 0.0293, 0.7962, 0.8705], ["O", "2a", 0.1455, 0.3467, 0.7573], ["O", "2a", 0.205, 0.9815, 0.6427], ["O", "2a", 0.2251, 0.5622, 0.2286], ["O", "2a", 0.246, 0.2766, 0.5094], ["O", "2a", 0.2526, 0.4932, 0.9955], ["O", "2a", 0.3797, 0.1393, 0.9633], ["O", "2a", 0.3914, 0.6323, 0.5054], ["O", "2a", 0.4873, 0.4603, 0.6919]], "relaxed_in": "r²SCAN", "starting_structure": "a calculated one from the Materials Project"}, "ground_state": {"method": "r²SCAN", "program": "dft", "energy_above_hull_meV_per_atom": 103, "magnetic_order": "none"}, "notes_on_the_results": {"notes": ["Without the coupling, neither edge is a threefold level that lies clear of the other bands, so no split-off energy is given.", "Spins at the valence edge: the band's two branches lie within 1 meV of each other. Near the zone-boundary point k = (0.5, 0, 0) they have no splitting that is linear in k, or one with a coefficient under 0.05 eV Å.", "Spins at the conduction edge: the band's two branches lie within 1 meV of each other. Near the zone-boundary point k = (0.5, 0, −0.5) they have no splitting that is linear in k, or one with a coefficient under 0.05 eV Å."]}, "run_times": {"this_property": ["r²SCAN+SOC single point with band energies (40 atoms, 20 k-points, with a search for the band edges over many further k-points): 2.6 min on 16 vCPUs (AMD EPYC)."]}}